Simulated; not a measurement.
{"formula": "Li3Ir2H9", "space_group": "P6_3/mmc", "property": "relaxed structure and formation energy", "method": {"name": "r²SCAN", "program": "dft", "known_error": "On compounds other than oxides and halides in our tests, it missed measured formation enthalpies by 0.06 eV per atom and volumes by 1.6% on average. Its competing phases and elements may have used any of our builds. Put on one zero, their energies agreed within 0.13 meV per atom in nine of ten, but about one magnetic run in fifty ended in another state."}, "notes": ["A learned potential took the relaxation's first steps, and DFT finished it. No distortion of lower symmetry was looked for, except any that an order of spins or orbitals brings, so the crystal may be unstable against one.", "The values with spin–orbit coupling rest on a further run, with no atom moved. All the others leave it out.", "The hull is built from a list of measured and predicted phases of these elements, in the same method. Most of those were relaxed by a learned potential and then loosely by DFT, which in a few left the potential's cell as it was.", "In our tests the cohesive energies of 22 transition metals missed by 0.4 eV per atom on average, and a compound carries its elements' errors in proportion.", "The formation energy leaves out zero-point energy, which matters with so much hydrogen.", "A label such as Li1 counts that element's sites, in the structure's order.", "The formation energy is relative to bcc Li, fcc Ir and H₂ molecules.", "Our list of phases has no other structure of this formula, so none was compared.", "The gap in r²SCAN is typically 20 to 30% too narrow, by our tests."], "values": {"formation_energy_eV_per_atom": -0.353, "energy_above_hull_meV_per_atom": 31, "cohesive_energy_eV_per_atom": 3.21, "band_gap_eV": 2.04, "gap_is_direct": true, "least_direct_gap_eV": 2.04, "density_g_per_cm3": 5.71, "volume_Å3_per_atom": 8.6, "magnetic_order": "none", "formation_energy_with_spin_orbit_eV_per_atom": -0.349, "band_gap_with_spin_orbit_eV": 1.95, "least_direct_gap_with_spin_orbit_eV": 1.95, "dimensions_of_bonding": 3, "is_polar": false, "nearest_neighbours_Å": {"Ir–H": 1.6, "Li–H": 2.18}, "neighbours": {"Li1": "12 H (6 at 2.32 and 6 at 2.73 Å) [LiH₁₂ anticuboctahedron]", "Li2": "9 H (3 at 2.18 and 6 at 2.32 Å)", "Ir": "6 H (3 at 1.60 and 3 at 1.84 Å) [IrH₆ octahedron, uneven bonds, angles 79 to 100°]", "H1": "2 Ir at 1.84 Å (86° apart) and 2 Li at 2.32 Å", "H2": "1 Ir at 1.60 Å and 4 Li (1 at 2.18, 2 at 2.32 and 1 at 2.73 Å)"}, "shortest_distances_of_other_pairs_Å": {"Ir–Ir": 2.5, "Li–Ir": 2.87, "Li–Li": 3.21}, "lowest_mixture_of_other_formulas": [{"formula": "Li2IrH7", "space_group": "P4_2nm", "share_of_atoms": 0.714, "formation_energy_eV_per_atom": -0.361, "structure_is_from": "our own calculations"}, {"formula": "Li3IrH6", "space_group": "Pnma", "share_of_atoms": 0.238, "formation_energy_eV_per_atom": -0.531, "structure_is_from": "the Materials Project"}, {"formula": "Ir", "share_of_atoms": 0.048}], "energy_above_that_mixture_meV_per_atom": 31}, "structure": {"cell": {"a": 4.638, "c": 12.928}, "sites": [["Li", "2b", 0, 0, 0.25], ["Li", "4f", "1/3", "2/3", 0.0684], ["Ir", "4f", "1/3", "2/3", 0.6533], ["H", "6h", 0.4991, 0.9982, 0.25], ["H", "12k", 0.1827, 0.3654, 0.5723]], "relaxed_in": "r²SCAN", "before_relaxation": {"source": "a calculated one from the Alexandria database", "space_group": "P6_3/mmc", "cell": {"a": 4.597, "c": 12.916}, "sites": [["Li", "2b", 0, 0, 0.25], ["Li", "4f", "1/3", "2/3", 0.0695], ["Ir", "4f", "1/3", "2/3", 0.6528], ["H", "6h", 0.4964, 0.9928, 0.25], ["H", "12k", 0.1803, 0.3606, 0.5704]]}}, "notes_on_the_results": {"notes": ["Through its 12 H, Li1 shares faces with 6 Ir, edges with 6 Li, and corners with 12 Li. Through its 9 H, Li2 shares faces with 3 Li and 1 Ir, edges with 3 Li and 3 Ir, and corners with 9 Li. Through its 6 H, Ir shares faces with 4 Li and 1 Ir, and edges with 3 Li.", "No moments survive from a start with parallel spins.", "The band gap is direct, at M."]}, "run_times": {"relaxation_and_ground_state": ["The learned potential PET-MAD, first guess at the structure, which DFT may not use (28 atoms): 15 s on 4 vCPUs (Intel Xeon).", "r²SCAN single point, 3 runs (28 atoms): from 7 s (50 k-points) to 13 s (50 k-points, spin-polarised) on 4 vCPUs (Intel Xeon), summing to 28 s.", "r²SCAN relaxation (28 atoms, 50 k-points, 6 steps): 15 s on 4 vCPUs (Intel Xeon).", "r²SCAN single point with band energies (28 atoms, 50 k-points, bands at 45 k-points): 6 s on 16 vCPUs (Intel Xeon).", "r²SCAN single point with band energies (28 atoms, 50 k-points, bands at 14 k-points): 7 s on 4 vCPUs (Intel Xeon).", "r²SCAN+SOC single point with band energies (28 atoms, 50 k-points, bands at 7 k-points): 8 s on 16 vCPUs (Intel Xeon).", "Together these used 8.1 vCPU-minutes."]}}